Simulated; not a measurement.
{"material": "amorphous InGaZnO₄", "defect": "Na in place of Zn", "method": "These results are calculated by density functional theory, in the hybrid HSE06 unless a key names another functional. The film is modelled by 6 periodic cells, with no surface, which were chosen from 8 for a low energy and a wide gap. First the learned potential PET-MAD-S 1.6 quenched them from the melt at about 60 K/ps, with springs to keep hot anions from pairing. r²SCAN then aged each by keeping whichever of over 100 local disturbances lowered it, and r²SCAN+rVV10 relaxed it to zero stress. Plain r²SCAN then relaxed its atoms once more. Each site is a random Zn atom of a cell. The film only relaxes about the defect, and isn't melted or annealed with it, so an impurity that was there during growth may be bonded otherwise. Our plane-wave PAW DFT code relaxed each charge at fixed volume and spin, first in r²SCAN (500 eV) from distorted starts and from the neighbouring charges' structures, and then in HSE06 (450 eV) from the best of those, at the k-point (¼, ¼, ¼), with Γ too for the band edges. Spin–orbit coupling and zero-point motion are left out. Charged cells have Kumagai and Oba's correction, and vertical levels that of Gake et al., both in our own code, with the film's dielectric constants from perturbation theory in r²SCAN, at Γ in one to three of its cells.", "known_error": "In our tests, mostly on vacancies, H and main-group guests in oxides and nitrides, a site's thermodynamic level in HSE06 moved by 0.05 eV in VASP at the same structures (root mean square), by 0.2 in a cell four times as large, and by 0.2 with 60% more starts, which moved a mean of six sites by 0.1. Most hardly moved, and a few by 1 eV or more. Those starts moved HSE06's vertical levels by 0.4 eV, and formation energies in both HSE06 and r²SCAN by 0.2, apart from two sites in Si₃N₄. Where we compared them, HSE06's gaps of such cells lay from about 1.5 eV under measured ones (SiO₂ and AlN) to about 1 over (Nb₂O₅), so whether a level near an edge is in a real film's gap isn't settled.", "check_against_measurements": "In HSE06, eleven vertical levels in amorphous oxides were 0.9 eV from measured absorption, photoemission and detrapping energies (root mean square), which misses our bar of 0.6, though an absorption also has the attraction that these leave out. The error in a change was 1.2 eV, against 2.1 for predicting none. HSE06's thermodynamic levels in two silicate glasses failed against redox potentials in melts: under 80% of pairs were in order, and changes were worse than predicting none. A melt compensates each charge and these cells don't, and the errors follow the defect's charge, by about 1 eV for each unit.", "definitions": "A level is the Fermi level at which two relaxed charges are equal in energy, whatever barrier lies between them. A vertical level keeps the atoms of its first charge, and has no attraction between electron and hole. Each method's edges are its own highest filled and lowest empty levels of the same cell with nothing added. They can be tail states, and they and the film's own traps can lie on the miscoordinated atoms that a fast quench leaves. U is the level at which a charge gains an electron less that at which it loses one. It is given only at sites where every carrier is on or beside the defect, and the spin on the Na changes in both steps with no bond between anions made or broken, so its mean needn't be the difference of the mean levels. A carrier counts as spread if under about half of it lies in a sphere of 15 atoms' volume. So small a cell can't hold a shallow, hydrogen-like state. A state with no unpaired electron is spin-restricted. Each method has its own state of each charge, which is the lowest that it found, except that one with a spread carrier has to be 0.7 eV lower to count, and one with a carrier trapped elsewhere 0.5 eV. Charges that weren't tried can be lower, as the film itself can trap further carriers. A bond is any contact within 0.45 Å of the covalent radii's sum that no third atom bridges at over 80°. Formation energies have the Fermi level at the method's own valence edge, and exchange atoms with bcc Na and hcp Zn. They leave out what the glass itself gained, where undoing the defect shows a gain. If the Na held all the change, its formal valence would be the charge plus 2. An atom's spin or share is that in its Voronoi cell.", "charges_tried": ["0", "−1"], "site": "2 of 6", "place_angstrom": [8.13, 1.13, 5.47], "bonds_of_the_Zn_that_was_there_in_r2scan": "O at 2.02, O at 2.04, O at 2.06, O at 2.13, O at 2.13 Å", "the_host_cells_atoms_by_number_of_bonds_in_r2scan": {"Ga": {"4": 6, "5": 8, "6": 1}, "In": {"5": 10, "6": 5}, "O": {"3": 24, "4": 36}, "Zn": {"4": 9, "5": 6}}, "structure_before_relaxing_made_from_the_r2scan_host": {"lattice_angstrom": [[10.762, 0.066, 0.097], [0.063, 10.805, 0.177], [0.095, 0.18, 10.939]], "positions_angstrom": {"Ga1": [2.59, 1.94, 9.95], "Ga2": [9.46, 5.18, 1.3], "Ga3": [8.39, 5.13, 3.94], "Ga4": [1.26, 4.55, 8.1], "Ga5": [6.29, 9.72, 11.12], "Ga6": [4.01, 0.73, 1.12], "Ga7": [6.74, 2.55, 2.58], "Ga8": [10.68, 6.8, 5.81], "Ga9": [8.2, 8.57, 4.91], "Ga10": [0.87, 7.82, 10.65], "Ga11": [3.27, 10.95, 4.59], "Ga12": [10.82, 9.31, 8.26], "Ga13": [5.03, 8.96, 6.16], "Ga14": [10.84, 10.17, 5.41], "Ga15": [7.65, 3.0, 7.92], "In16": [9.28, 6.02, 9.02], "In17": [0.11, 2.49, 3.29], "In18": [4.53, 4.32, 8.61], "In19": [1.58, 4.73, 0.12], "In20": [3.79, 6.86, 1.08], "In21": [5.02, 1.25, 7.4], "In22": [2.47, 7.81, 7.76], "In23": [6.45, 4.66, 0.59], "In24": [7.12, 6.26, 6.6], "In25": [5.58, 7.35, 9.18], "In26": [9.94, 1.98, 0.24], "In27": [10.5, 1.49, 8.12], "In28": [7.66, 9.73, 8.04], "In29": [9.11, 10.71, 2.88], "In30": [1.54, -0.77, 1.87], "O31": [0.79, 1.58, 9.8], "O32": [6.65, 2.2, 6.33], "O33": [8.01, 4.81, 7.81], "O34": [10.56, 5.55, 7.14], "O35": [3.7, 5.92, 4.23], "O36": [1.93, 3.27, 3.97], "O37": [2.5, 5.78, 7.56], "O38": [8.74, 2.41, 9.47], "O39": [5.19, 3.3, 3.35], "O40": [0.21, 6.23, 1.0], "O41": [3.24, 0.99, 2.78], "O42": [0.17, 4.73, 9.59], "O43": [0.91, 6.65, 4.17], "O44": [9.47, 10.35, 9.03], "O45": [1.7, 10.01, 4.28], "O46": [2.45, 6.85, 10.43], "O47": [6.78, 5.02, 4.88], "O48": [5.78, 6.3, 1.88], "O49": [5.98, 2.78, 8.81], "O50": [10.55, 3.63, 1.44], "O51": [3.52, 1.16, 5.84], "O52": [9.92, 0.97, 4.46], "O53": [4.34, 8.73, 8.19], "O54": [4.11, 3.74, 6.53], "O55": [4.89, 8.53, 10.82], "O56": [5.25, 6.01, 7.52], "O57": [10.02, 9.07, 4.0], "O58": [6.51, 7.97, 5.59], "O59": [0.98, 3.03, 7.03], "O60": [4.65, 9.75, 4.46], "O61": [8.87, 6.41, 2.65], "O62": [7.66, 8.47, 0.38], "O63": [3.41, 2.37, 0.53], "O64": [7.3, 1.08, 3.52], "O65": [8.87, 6.82, 5.34], "O66": [8.54, 0.46, 0.73], "O67": [9.07, 2.29, 6.86], "O68": [7.85, 4.05, 2.41], "O69": [2.81, 10.54, 0.41], "O70": [7.53, 7.61, 8.38], "O71": [5.66, 10.69, 1.51], "O72": [9.84, 4.11, 4.41], "O73": [6.04, 10.35, 6.89], "O74": [6.3, 2.59, 0.79], "O75": [10.92, 0.94, 1.97], "O76": [0.5, 8.24, 6.59], "O77": [1.64, 9.1, 9.21], "O78": [10.29, 7.79, 9.43], "O79": [2.63, 3.78, 9.35], "O80": [3.59, 0.92, 8.82], "O81": [8.37, 5.52, 10.86], "O82": [0.57, 10.71, 7.01], "O83": [2.87, 4.91, 1.76], "O84": [3.44, 7.96, 5.93], "O85": [5.09, 5.59, 10.27], "O86": [6.61, 10.75, 9.64], "O87": [8.71, 9.92, 6.14], "O88": [10.83, 8.96, 1.07], "O89": [7.55, 9.1, 3.23], "O90": [2.63, 8.15, 2.28], "Zn91": [9.31, 9.74, 10.92], "Zn92": [3.38, 3.04, 2.48], "Zn93": [2.5, 2.79, 5.85], "Zn94": [7.36, 7.53, 2.01], "Zn95": [2.01, 5.19, 3.55], "Zn96": [7.1, 1.61, 10.35], "Zn97": [2.75, 7.88, 4.16], "Zn98": [6.07, 10.35, 3.41], "Zn99": [5.56, 3.35, 5.28], "Zn100": [5.35, 5.39, 3.52], "Zn101": [10.04, 3.86, 6.28], "Zn102": [10.63, 7.55, 2.73], "Zn103": [3.49, 9.87, 9.66], "Zn104": [3.84, 5.79, 6.11], "Na105": [8.13, 1.13, 5.47]}}, "gap_in_hse06_ev": 2.61, "gap_in_r2scan_ev": 1.39, "levels": [{"charges": "0/−1", "above_valence_edge_in_hse06_ev": 0.61, "below_conduction_edge_in_hse06_ev": 2.0, "above_valence_edge_in_r2scan_ev": 0.14, "notes_on_hse06": ["Here a carrier lies mainly on the film's atoms beyond the defect's first neighbours at charge 0, in a trap that the film has anyway or that the defect made."]}], "states_in_hse06": [{"charge": "0", "unpaired_electrons": 1, "carriers": "some trapped elsewhere in the film", "lowest_of_the_charges_tried_at_fermi_levels": "below 0.61 eV", "formation_energy_in_r2scan_ev": 0.96, "bonds_of_the_added_Na": "O at 2.23, O at 2.27, O at 2.33, O at 2.33, O at 2.48, O at 2.54 Å", "atoms_with_most_spin": [{"atom": "O35", "spin": 0.51, "from_the_added_atom_angstrom": 6.6, "bonds": "Zn at 1.93, Zn at 1.96, Zn at 2.05, Zn at 2.32 Å"}, {"atom": "O84", "spin": 0.34, "from_the_added_atom_angstrom": 6.1, "bonds": "Zn at 1.92, Zn at 2.00, Ga at 2.04, In at 2.18 Å"}], "unpaired_electrons_tried_in_either_method": [1], "starts": {"HSE06": 3, "r²SCAN": 10}, "largest_force_ev_per_angstrom": 0.023, "relaxed_positions_of_atoms_that_moved_over_0.15_angstrom": {"Ga2": [9.32, 5.07, 1.36], "Ga5": [6.2, 9.75, 10.97], "Ga13": [5.15, 8.9, 6.07], "Ga15": [7.64, 3.1, 8.16], "In18": [4.41, 4.43, 8.56], "In21": [4.99, 0.97, 7.45], "In23": [6.34, 4.45, 0.09], "In25": [5.52, 7.43, 9.05], "O32": [6.41, 2.35, 6.84], "O33": [8.15, 4.87, 7.78], "O38": [8.65, 2.5, 9.7], "O39": [5.24, 3.41, 3.49], "O40": [0.06, 6.17, 0.99], "O41": [3.49, 1.1, 2.9], "O49": [6.1, 3.45, 9.26], "O53": [4.34, 8.8, 7.87], "O55": [4.75, 8.65, 10.6], "O67": [9.01, 2.36, 7.06], "O68": [8.05, 3.96, 2.52], "O69": [2.7, 10.63, 0.5], "O72": [9.95, 4.18, 4.5], "O73": [6.22, 10.33, 6.74], "O74": [6.21, 2.58, 0.92], "O76": [0.66, 8.18, 6.61], "O80": [3.67, 0.91, 8.96], "O84": [3.53, 7.7, 5.74], "O85": [4.93, 5.81, 10.24], "O87": [8.94, 9.64, 6.2], "Zn96": [7.17, 1.54, 10.58], "Zn97": [2.63, 7.99, 4.07], "Zn99": [5.62, 3.38, 5.44], "Zn103": [3.32, 9.88, 9.77], "Na105": [7.92, 1.09, 5.59]}}, {"charge": "−1", "unpaired_electrons": 0, "lowest_of_the_charges_tried_at_fermi_levels": "above 0.61 eV", "formation_energy_in_r2scan_ev": 1.1, "correction_included_in_hse06_ev": 0.15, "bonds_of_the_added_Na": "O at 2.23, O at 2.26, O at 2.33, O at 2.34, O at 2.45, O at 2.59 Å", "unpaired_electrons_tried_in_either_method": [0], "starts": {"HSE06": 1, "r²SCAN": 8}, "largest_force_ev_per_angstrom": 0.037, "relaxed_positions_of_atoms_that_moved_over_0.15_angstrom": {"Ga2": [9.31, 5.07, 1.36], "Ga15": [7.63, 3.11, 8.17], "In18": [4.4, 4.46, 8.54], "In21": [4.95, 1.02, 7.41], "In23": [6.31, 4.47, 0.13], "O32": [6.4, 2.37, 6.84], "O33": [8.14, 4.88, 7.78], "O38": [8.67, 2.47, 9.69], "O40": [0.05, 6.18, 0.98], "O41": [3.38, 1.06, 2.85], "O49": [6.11, 3.48, 9.26], "O53": [4.34, 8.86, 8.07], "O55": [4.79, 8.61, 10.72], "O67": [9.0, 2.38, 7.06], "O68": [8.04, 3.96, 2.52], "O73": [6.17, 10.35, 6.78], "O80": [3.67, 0.93, 8.95], "O85": [4.9, 5.8, 10.23], "O87": [8.89, 9.66, 6.22], "Zn96": [7.17, 1.53, 10.58], "Zn99": [5.59, 3.4, 5.44], "Na105": [7.92, 1.09, 5.6]}}]}